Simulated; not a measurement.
{"formula": "Y2Ni3RhSi4", "space_group": "P-4m2", "property": "plasma frequency and Fermi velocity", "method": {"name": "r²SCAN", "program": "The DFT code and BoltzTraP2 26.3.1", "known_error": "In our tests on 28 metals, its plasma frequencies missed the measured ones by 13% in the median and were mostly too high, most of all in the magnets Fe and FeSn, at 1.7 and 2.6 times the measured."}, "notes": ["BoltzTraP2 interpolated the bands from 845 irreducible k-points. The sums over the Fermi surface are at 300 K, without spin–orbit coupling. The plasma frequency is Drude's, unscreened. All electrons are taken to have one mean free path λ, which isn't calculated. Correlations that make electrons heavier are left out."], "structure": {"cell": {"a": 3.93, "c": 9.698}, "sites": [["Y", "2g", 0, 0.5, 0.2584], ["Ni", "1a", 0, 0, 0], ["Ni", "2g", 0, 0.5, 0.6241], ["Rh", "1b", 0.5, 0.5, 0], ["Si", "1c", 0.5, 0.5, 0.5], ["Si", "1d", 0, 0, 0.5], ["Si", "2g", 0, 0.5, 0.8621]], "relaxed_in": "r²SCAN", "starting_structure": "a calculated one from the Alexandria database"}, "values": {"plasma_frequency_eV": 4.38, "rms_fermi_velocity_1e5_m_per_s": 4.9, "resistivity_times_mean_free_path_1e-16_ohm_m2": 13.4, "lowest_plasma_frequency_eV": 3.69, "highest_plasma_frequency_eV": 4.69, "resistivity_times_mean_free_path_along_best_axis_1e-16_ohm_m2": 11.5, "resistivity_times_mean_free_path_along_worst_axis_1e-16_ohm_m2": 19.9}, "ground_state": {"method": "r²SCAN", "program": "dft", "energy_above_hull_meV_per_atom": 9, "magnetic_order": "none"}, "notes_on_the_results": {"notes": ["The plasma frequency is 4.69 eV in the ab plane and 3.69 along c, with a root mean square of 4.38. On their own k-mesh, these sums have 0.46 states per eV and atom at the Fermi level.", "The resistivity times λ is 11.5 × 10⁻¹⁶ Ω m² in the ab plane and 19.9 along c, with a harmonic mean of 13.4."]}, "run_times": {"this_property": ["r²SCAN single point with band energies (10 atoms, 294 k-points, bands at 60 k-points): 20 s on 4 vCPUs (AMD EPYC).", "r²SCAN single point with band energies, 6 runs (10 atoms, 294 k-points): from 11 s (bands at 140 k-points) to 26 s (bands at 845 k-points) on 16 vCPUs (AMD EPYC), summing to 1.8 min.", "BoltzTraP2, band interpolation and Boltzmann transport, 4 runs (10 atoms, 7 bands): from 4 s (60 irreducible k-points) to 10 s (845 irreducible k-points) on 4 vCPUs (AMD EPYC), summing to 24 s.", "Together these used 32 vCPU-minutes."]}}